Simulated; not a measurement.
{"material": "amorphous Al₅₅Ca₂₆Si₁₉ oxide", "nominal_atomic_percent": {"Al": 22.31, "Ca": 10.55, "O": 59.43, "Si": 7.71}, "how_its_cells_were_made": "The learned potential PET-MAD-S 1.6 cooled 6 melts of about 99 atoms (starting temperature 3600 to 4200 K) at 79 to 92 K/ps, with its pressure corrected to DFT's, to 45% of their starting temperature, and then to 300 K in a few ps. VASP, in r²SCAN+rVV10 without spin, then relaxed each glass's atoms and volume at 0 K. Springs kept the hot anions from pairing. So fast a quench leaves more disorder than a real glass has, and the composition may really crystallise or unmix.", "cell": "Number 5 of 6. One cell's values scatter about the glass's.", "atoms_in_the_cell": {"Al": 22, "Ca": 10, "O": 57, "Si": 7}, "structure": {"method": "A learned potential's quench, last relaxed in r²SCAN+rVV10 by our DFT code.", "cubic_cell_side_angstrom": 10.632, "positions_angstrom": {"Al": [[8.27, 1.53, 5.63], [3.69, 4.16, 8.51], [7.0, 4.07, 6.0], [1.46, 4.02, 10.33], [8.17, 9.04, 1.9], [0.7, 0.44, 6.13], [6.08, 4.49, 3.48], [6.4, 5.24, 9.12], [0.18, 5.97, 9.24], [2.57, 5.94, 6.18], [9.5, 0.41, 10.09], [6.41, 3.68, 0.91], [2.61, 2.98, 5.89], [4.97, 1.66, 5.11], [0.05, 9.95, 2.12], [5.75, 0.12, 7.17], [5.75, 9.59, 3.79], [5.34, 8.4, 8.89], [8.55, 6.22, 0.77], [2.76, 9.09, 0.63], [9.04, 5.28, 3.86], [2.83, 6.91, 9.21]], "Ca": [[10.23, 3.31, 7.59], [2.89, 4.04, 3.0], [9.01, 9.24, 5.14], [2.86, 0.25, 3.34], [8.33, 8.33, 8.89], [0.66, 7.11, 2.98], [2.97, 8.99, 6.12], [3.0, 1.16, 8.38], [6.38, 7.14, 6.22], [5.4, 6.65, 0.91]], "O": [[1.32, 2.03, 6.62], [7.16, 5.2, 0.26], [9.36, 7.86, 6.86], [9.25, 10.16, 0.98], [6.62, 1.09, 6.02], [9.63, 3.64, 3.85], [0.21, 1.5, 10.32], [4.22, 8.61, 3.74], [9.39, 2.35, 1.55], [6.05, 1.17, 0.61], [10.12, 9.73, 9.12], [5.05, 4.11, 1.97], [1.33, 3.32, 1.34], [7.36, 3.5, 2.48], [1.3, 10.15, 4.79], [9.58, 0.53, 6.23], [5.42, 6.22, 3.34], [6.51, 9.72, 2.15], [8.0, 0.85, 9.36], [10.54, 5.6, 7.44], [5.8, 9.35, 10.3], [1.43, 10.09, 7.46], [1.75, 5.75, 10.21], [6.41, 7.02, 9.08], [5.43, 1.01, 8.67], [4.03, 6.76, 5.51], [2.65, 3.12, 9.47], [1.16, 7.7, 8.83], [2.79, 6.37, 3.14], [8.35, 1.36, 3.86], [2.09, 9.96, 9.89], [6.31, 9.16, 7.58], [6.63, 3.11, 9.85], [2.15, 4.54, 5.27], [4.19, 0.34, 6.36], [2.86, 5.61, 7.86], [6.63, 5.03, 7.38], [3.31, 2.25, 4.46], [3.8, 8.1, 8.15], [7.6, 7.63, 1.14], [10.53, 4.19, 9.58], [3.87, 3.1, 7.11], [9.45, 6.72, 10.0], [6.91, 8.76, 4.74], [3.96, 10.22, 1.33], [9.98, 6.36, 4.84], [8.38, 3.1, 6.36], [1.44, 8.94, 1.8], [5.75, 3.37, 4.88], [5.12, 0.54, 3.78], [1.37, 7.25, 6.02], [7.42, 5.22, 4.62], [0.81, 0.9, 2.25], [3.56, 7.65, 0.08], [9.57, 8.9, 3.03], [9.41, 5.87, 2.25], [4.75, 5.0, 9.62]], "Si": [[1.02, 9.33, 8.83], [4.09, 6.98, 3.87], [6.56, 1.51, 9.69], [0.32, 2.06, 1.21], [8.7, 2.66, 2.98], [10.45, 6.78, 6.35], [5.52, 10.28, 0.94]]}}, "density": {"method": "The volume that VASP's r²SCAN+rVV10 gave after the learned potential's quench.", "known_error": "It was 4% from the measured density (root mean square) in 45 oxide glasses and dense films.", "g_per_cm3": 2.91}, "thermal_conductivity": {"method": "Calculated by the harmonic theory of Allen and Feldman, in r²SCAN+rVV10 without spin, by our plane-wave PAW DFT code. That relaxed the cell's atoms again at its volume, to 0.003 eV/Å, and found its force constants by perturbation theory, at 500 eV and Γ. They were interpolated to 4×4×4 wavevectors, with the long-ranged forces of the Born charges. A mode's diffusivity sums its couplings to the others by the heat flux, and we gave that sum's delta function a Gaussian's standard deviation of 1.4 meV, which is four spacings of the lower half of the modes. The modes have Bose–Einstein statistics, and the structure is frozen at every temperature. Anharmonicity, the long free paths of sound waves, any electrons' heat and a film's interfaces are left out.", "known_error": "It usually reads low, and it failed its check on films. For about 55 bulk oxide glasses at room temperature, it gave a median 0.8 of the measured value, and 0.65 to 1.1 for eight in ten. About a quarter of those were measured as diffusivities, which we multiplied by our own heat capacities. For 19 oxide and nitride films the median was 0.8 too, but that range was 0.5 to 1.6, and it predicted the changes between one laboratory's films no better than assuming none. In–Zn and In–Ga–Zn oxides read 0.45 to 0.75, and no oxide of Hf or Zr could be checked. Other temperatures are nearly unchecked, and the cold values can be much lower still, as Si₃N₄'s was at 100 K.", "cautions": ["Some of these results are doubtful; see the notes after them."], "at_300_k_w_per_m_k": 1.11, "along_x_y_and_z_at_300_k_w_per_m_k": [1.07, 1.15, 1.1], "by_temperature_w_per_m_k": {"100 K": 0.527, "150 K": 0.758, "200 K": 0.916, "250 K": 1.03, "300 K": 1.11, "400 K": 1.21, "500 K": 1.27, "600 K": 1.3}, "notes_on_the_results": {"cautions": ["In this cell, some interpolated modes away from Γ are imaginary, and are left out."]}}, "dielectric_response": {"method": "Perturbation theory in r²SCAN+rVV10 by our DFT code, on a shifted 2×2×2 mesh, with the ions' part from the harmonic modes at Γ. One soft mode can dominate that part in a cell.", "known_error": "These weren't themselves checked against measurements. In 356 oxide cells both constants were a median 2% above those of a method in VASP, whose static constant erred by about 25% against measured oxides. That one was 1.6 to 1.8 times too high for five of nine films with much La or Zr, and only 0.4 to 0.6 of the four highest measured constants, those of Nb₂O₅, SrTa₂O₆, LaLuO₃ and a bismuth borate.", "electronic_dielectric_constant": 2.73, "static_dielectric_constant": 10.5, "mean_born_charges_e": {"Al": 2.63, "Ca": 2.37, "O": -1.81, "Si": 3.09}}, "run_times": ["r²SCAN+rVV10 relaxation, perturbation theory with a field and Allen–Feldman sums in our DFT code (96 atoms): 348 s on 16 vCPUs (AMD EPYC)."]}